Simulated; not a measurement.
{"formula": "CdInSbTe", "space_group": "R3m", "property": "point defect", "of": {"defect": "In vacancy"}, "method": {"name": "r²SCAN+rVV10 supercell at one k-point, searched from several starting structures in PBEsol, corrected for its size, and set against HSE06's band edges", "program": "VASP 6.6.1, with our DFT code for the band edges and the permittivity, and pydefect 0.10.1 for the correction", "known_error": "This sort of defect wasn't checked systematically, but donors' levels deeper than 0.1 eV were 0.4 eV from measured ones on average, and anion vacancies' 0.6 eV; formation energies were 0.5 eV off for Schottky and Frenkel pairs, nearly all in halides, and a like calculation of neutral oxygen vacancies was 0.8 eV off."}, "notes": ["The remaining notes are on the crystal's structure and ground state.", "The ground state's two gaps alone don't show whether spin–orbit coupling has inverted the bands.", "Without spin–orbit coupling, a narrow gap in r²SCAN+rVV10 of a compound of Sb, Te, Hg or Tl can be too wide as well as too narrow.", "With spin–orbit coupling a gap in r²SCAN+rVV10 is usually too narrow, unless the bands are inverted, so it needn't be nearer the real one than the gap without."], "caution": "Some of these results are doubtful; see the notes after them.", "values": {"host_band_gap_eV": 0.81, "stable_charges": null, "transition_levels": [{"charges": "+1/-1", "above_valence_band_eV": null, "below_conduction_band_eV": null}, {"charges": "-1/-2", "above_valence_band_eV": null, "below_conduction_band_eV": null}, {"charges": "-2/-3", "above_valence_band_eV": 0.65, "below_conduction_band_eV": 0.16}], "formation_energy_with_fermi_level_at_valence_band_top_eV": {"+1": 1.77, "0": 2.5, "-1": null, "-2": 3.31, "-3": 3.96}, "formation_energy_with_fermi_level_in_mid_gap_eV": null, "growth_for_these_energies": {"favours_the_defect": "most", "chemical_potentials_from_elements_at_0_K_eV": {"In": -0.4}, "in_equilibrium_with": ["the phases into which the crystal would decompose, in its place", "elemental Sb", "solid InSb from the Materials Project"]}, "opposite_growth": {"chemical_potentials_from_elements_at_0_K_eV": {"In": 0.0}, "in_equilibrium_with": ["the phases into which the crystal would decompose, in its place", "elemental In"], "adds_to_formation_energy_eV": 0.4}, "unpaired_electrons": {"+1": 0, "-1": 0, "-2": 1, "-3": 0}}, "structure": {"cell": {"a": 4.605, "c": 22.666}, "sites": [["Cd", "3a", 0, 0, 0], ["In", "3a", 0, 0, 0.4961], ["Sb", "3a", 0, 0, 0.123], ["Te", "3a", 0, 0, 0.6217]], "relaxed_in": "r²SCAN+rVV10", "starting_structure": "a calculated one, made by putting other elements into a structure from the Materials Project or the Crystallography Open Database and relaxing it with the learned potential PET-OMat"}, "ground_state": {"method": "r²SCAN+rVV10", "program": "our DFT code", "energy_above_hull_meV_per_atom": 17, "magnetic_order": "none"}, "notes_on_the_results": {"notes": ["Charges from +1 to −3 were calculated, in a supercell of 48 atoms whose images lie 12.2 Å apart. There, at one mean-value k-point, away from Γ, VASP relaxed 26 defect structures with PBEsol, and then, with r²SCAN+rVV10, the best at each charge that the defect held. A relaxation stops, often at its first step in the second functional, once it is predicted to gain under 4 meV more in the first or 8 meV in the second, and that gain is counted. One that runs out of steps may have up to 50 meV left. The size correction (after Kumagai and Oba) uses a static permittivity of 13.3 to 13.8 by axis. Across a direct gap of only 0.54 eV that permittivity may be too large, and so the correction too small.", "Aligned by the mean electrostatic potential, HSE06's valence-band top lies 0.15 eV below r²SCAN+rVV10's, and its conduction-band bottom 0.15 eV above r²SCAN+rVV10's, whose gap is 0.51 eV with the supercell's settings. These values leave out spin–orbit coupling, which narrows the ground state's gap by 0.23 eV. Unless it is said below, a deep level stays put while those edges move, so its depth changes by that edge's shift.", "At a charge of −2 the hole has a wide orbital made of the band's own states, so that hole's energy is counted from the valence-band top, and moves with it from r²SCAN to HSE06.", "At a charge of −3, its 3 nearest Sb (at first 2.81 Å away) move about 0.5 Å inwards, and its nearest Te (at first 2.85 Å away) moves about 0.2 Å inwards. At a charge of −2, with one unpaired electron and 34% of the atoms' spin on one Sb, its 3 nearest Sb (at first 2.81 Å away) move by 0.3 to 0.6 Å inwards, and its nearest Te (at first 2.85 Å away) moves about 0.2 Å inwards. At a charge of +1, one Sb atom nearby moves 2.5 Å, into the empty site, and then has 1 Te at 2.87 Å and 2 Sb at 2.89 Å.", "These energies put the crystal 17 meV per atom above its competing phases of other formulas, which is within the functional's error, so it is taken as level with them, which narrows the chemical potentials' range or fixes them.", "The following capture's numbers are only for information, and aren't settled, since the energy of one of its two charges isn't. At a charge of −1 the defect can capture an electron from the conduction-band bottom, which frees 0.51 eV. The atoms then move, by 2.4 amu^½ Å in mass-weighted distance, and give 0.05 eV to phonons, so the emission peaks at 0.46 eV. They relax too little within the cell for the phonons' energy to be told from noise, but by a classical estimate the band is 0.12 eV wide at half its height at 300 K. As it came, that energy is 15 meV, for a Huang–Rhys factor of 3.4, which is only for information. The two states' parabolas cross 1.0 eV up, which is the classical barrier to capture without light. Any error in HSE06's gap passes into these energies. This capture is at the level (−1/−2), 0.31 eV above the valence-band top and 0.51 eV below the conduction-band bottom. That isn't among the levels above, since the state at a charge of −1 misses being stable by 0.20 eV where it comes nearest. In that state, its 3 nearest Sb (at first 2.81 Å away) move by 0.4 to 0.6 Å inwards, and its nearest Te (at first 2.85 Å away) moves about 0.2 Å inwards.", "At a charge of −1 or above, the vacancy's holes can bond the anions around it in many ways. So further starting structures brought those anions together, or moved one towards the empty site. The most promising new structures, if any, were also relaxed in r²SCAN+rVV10, and count where it finds them clearly lower. A still lower one isn't ruled out. That near the conduction-band bottom, and at so high a charge, (−2/−3) may not lie in the gap at all, given the error of the correction for the cell's size.", "The closed shell at a charge of −1 came out unstable beside a stable open one, from whose structure it wasn't started. So a lower form or spin of it may have been missed, and its energy and levels aren't settled. That charge may be the lowest in mid-gap, so the energy there isn't settled. With the Fermi level at the conduction-band bottom, Cd on In's site and a distant vacancy of Cd together cost 0.7 eV less, so there this vacancy may turn into such a pair.", "These numbers aren't settled, and are only for information. The charges that came out stable are +1, −2 and −3. With the Fermi level at the valence-band top, the formation energy came out at 3.00 eV at a charge of −1. Counted from the valence-band top, the runs put the level (+1/−2) at 0.51 eV. In mid-gap the formation energy came out at 2.18 eV.", "The size correction reaches 1.5 eV, so the energy at a charge of −3 is less sure. At a charge of +1 it has in effect become Sb on In's site beside a vacancy of Sb. No barrier to that change was calculated, so a plain vacancy may persist, with other levels. Only the nearest neighbours are listed, so longer bonds may be left out."]}, "run_times": {"this_property": ["Our DFT code, r²SCAN single point, 2 runs (4 atoms): 4 s (64 k-points) and 8 s (256 k-points) on 4 vCPUs (Intel Xeon 6975P-C).", "Our DFT code, r²SCAN single point with band energies, 3 runs (4 atoms, 196 k-points): from 5 s (bands at 3 k-points) to 24 s (bands at 98 k-points) on 4 vCPUs, summing to 34 s.", "Our DFT code, HSE06 single point (4 atoms, 108 k-points): 27 s on 16 vCPUs (AMD EPYC).", "Our DFT code, r²SCAN DFPT Γ-point phonons, permittivity and Born charges with their ground state (4 atoms, 256 k-points, further k-points of its own for the field's response): 2.1 min on 4 vCPUs (Intel Xeon 6975P-C).", "pydefect, finite-size charge corrections, 32 runs: 2 to 4 s each on 4 vCPUs (AMD EPYC), summing to 81 s.", "Its runs, timed or not, include those on the perfect crystal, and any on an element, but not those behind its hull of competing phases."]}}